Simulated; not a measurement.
{"material": "amorphous La₆₁Y₃₉ oxide", "nominal_atomic_percent": {"La": 24.4, "O": 60.0, "Y": 15.6}, "how_its_cells_were_made": "The learned potential PET-MAD-S 1.6 cooled 6 melts of about 100 atoms (starting temperature 3900 to 4400 K) at 86 to 280 K/ps, with its pressure corrected to DFT's, to 45% of their starting temperature, and then to 300 K in a few ps. VASP, in r²SCAN+rVV10 without spin, then relaxed each glass's atoms and volume at 0 K. Springs kept the hot anions from pairing. So fast a quench leaves more disorder than a real glass has, and the composition may really crystallise or unmix.", "cell": "Number 6 of 6. One cell's values scatter about the glass's.", "atoms_in_the_cell": {"La": 24, "O": 60, "Y": 16}, "structure": {"method": "A learned potential's quench, last relaxed in r²SCAN+rVV10 by our DFT code.", "cubic_cell_side_angstrom": 11.961, "positions_angstrom": {"La": [[11.3, 3.7, 1.72], [3.03, 5.39, 7.18], [0.22, 0.34, 3.24], [6.53, 9.49, 1.01], [8.38, 1.11, 8.31], [11.51, 3.23, 7.72], [10.29, 8.59, 6.42], [2.67, 5.32, 2.03], [9.13, 6.95, 0.26], [6.37, 4.04, 0.57], [3.37, 1.3, 1.65], [3.38, 1.74, 7.92], [2.91, 4.24, 10.64], [0.07, 11.45, 8.12], [3.06, 9.44, 1.58], [0.02, 5.85, 4.95], [2.87, 10.45, 10.31], [0.12, 7.02, 9.41], [8.29, 6.53, 3.81], [9.12, 0.37, 1.14], [5.74, 0.73, 10.92], [8.73, 9.52, 9.62], [5.36, 7.5, 9.98], [3.12, 11.27, 4.98]], "O": [[3.88, 11.59, 0.18], [3.99, 3.44, 2.81], [1.16, 4.64, 0.34], [4.31, 0.08, 9.17], [2.34, 11.34, 2.76], [9.63, 10.99, 11.23], [6.02, 1.93, 7.93], [1.0, 4.38, 3.33], [10.37, 4.64, 6.24], [1.59, 9.17, 11.83], [8.78, 4.73, 0.12], [1.33, 3.94, 6.36], [8.43, 3.55, 8.45], [2.37, 6.13, 9.39], [4.3, 3.1, 5.85], [7.3, 2.61, 10.72], [7.27, 3.38, 4.8], [8.49, 9.46, 5.12], [4.43, 2.61, 11.89], [10.65, 7.66, 4.23], [9.96, 1.68, 6.33], [8.47, 8.26, 2.09], [10.4, 2.21, 0.1], [6.7, 5.9, 8.21], [7.27, 11.96, 6.29], [5.14, 0.36, 4.4], [10.01, 4.89, 3.39], [9.82, 10.78, 7.6], [5.38, 9.61, 5.96], [7.18, 11.41, 9.4], [0.58, 9.28, 8.54], [10.75, 4.88, 9.3], [1.08, 1.67, 1.22], [8.51, 6.87, 6.11], [3.36, 5.52, 4.58], [2.94, 7.41, 2.57], [10.37, 1.95, 3.15], [4.68, 8.84, 11.75], [2.51, 9.09, 5.13], [10.67, 1.69, 9.32], [4.03, 9.2, 8.79], [2.27, 11.27, 7.28], [11.0, 10.75, 1.77], [10.69, 8.13, 11.13], [1.61, 2.45, 9.41], [0.89, 6.96, 6.91], [7.46, 8.08, 11.19], [9.89, 7.57, 8.45], [6.94, 11.74, 0.72], [0.65, 11.55, 10.42], [4.13, 7.29, 6.77], [5.33, 5.2, 10.87], [6.06, 6.65, 4.72], [1.75, 1.24, 4.8], [8.51, 11.38, 3.32], [6.78, 8.83, 8.47], [4.05, 3.8, 8.68], [11.15, 10.71, 4.81], [5.23, 9.39, 3.0], [6.6, 5.25, 2.43]], "Y": [[6.09, 1.81, 5.71], [9.34, 11.68, 5.48], [9.41, 3.42, 10.49], [2.41, 8.76, 7.25], [9.9, 9.53, 3.27], [5.42, 4.61, 4.17], [5.66, 10.61, 7.95], [6.24, 3.9, 9.01], [6.56, 10.57, 4.41], [11.57, 10.03, 11.75], [9.45, 3.21, 4.73], [4.09, 7.74, 4.46], [2.46, 3.23, 4.63], [8.99, 5.62, 7.81], [0.31, 1.6, 11.02], [6.45, 7.57, 6.69]]}}, "density": {"method": "The volume that VASP's r²SCAN+rVV10 gave after the learned potential's quench.", "known_error": "It was 4% from the measured density (root mean square) in 45 oxide glasses and dense films.", "g_per_cm3": 5.55}, "thermal_conductivity": {"method": "Calculated by the harmonic theory of Allen and Feldman, in r²SCAN+rVV10 without spin, by our plane-wave PAW DFT code. That relaxed the cell's atoms again at its volume, to 0.003 eV/Å, and found its force constants by perturbation theory, at 500 eV and Γ. They were interpolated to 4×4×4 wavevectors, with the long-ranged forces of the Born charges. A mode's diffusivity sums its couplings to the others by the heat flux, and we gave that sum's delta function a Gaussian's standard deviation of 0.86 meV, which is four spacings of the lower half of the modes. The modes have Bose–Einstein statistics, and the structure is frozen at every temperature. Anharmonicity, the long free paths of sound waves, any electrons' heat and a film's interfaces are left out.", "known_error": "It usually reads low, and it failed its check on films. For about 55 bulk oxide glasses at room temperature, it gave a median 0.8 of the measured value, and 0.65 to 1.1 for eight in ten. About a quarter of those were measured as diffusivities, which we multiplied by our own heat capacities. For 19 oxide and nitride films the median was 0.8 too, but that range was 0.5 to 1.6, and it predicted the changes between one laboratory's films no better than assuming none. In–Zn and In–Ga–Zn oxides read 0.45 to 0.75, and no oxide of Hf or Zr could be checked. Other temperatures are nearly unchecked, and the cold values can be much lower still, as Si₃N₄'s was at 100 K.", "at_300_k_w_per_m_k": 0.689, "along_x_y_and_z_at_300_k_w_per_m_k": [0.668, 0.708, 0.691], "by_temperature_w_per_m_k": {"100 K": 0.409, "150 K": 0.532, "200 K": 0.609, "250 K": 0.657, "300 K": 0.689, "400 K": 0.725, "500 K": 0.744, "600 K": 0.755}}, "dielectric_response": {"method": "Perturbation theory in r²SCAN+rVV10 by our DFT code, on a shifted 2×2×2 mesh, with the ions' part from the harmonic modes at Γ. One soft mode can dominate that part in a cell.", "known_error": "These weren't themselves checked against measurements. In 356 oxide cells both constants were a median 2% above those of a method in VASP, whose static constant erred by about 25% against measured oxides. That one was 1.6 to 1.8 times too high for five of nine films with much La or Zr, and only 0.4 to 0.6 of the four highest measured constants, those of Nb₂O₅, SrTa₂O₆, LaLuO₃ and a bismuth borate.", "electronic_dielectric_constant": 4.02, "static_dielectric_constant": 20.3, "mean_born_charges_e": {"La": 3.99, "O": -2.55, "Y": 3.59}}, "notes_on_the_results": {"remarks": ["2 of the 6 melts showed Bragg peaks at first, and ended amorphous only when cooled again, faster."]}, "run_times": ["r²SCAN+rVV10 relaxation, perturbation theory with a field and Allen–Feldman sums in our DFT code (100 atoms): 721 s on 16 vCPUs (AMD EPYC)."]}